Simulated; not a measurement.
{"formula": "CaAcPS", "space_group": "R3m", "property": "relaxed structure and formation energy", "method": {"name": "r²SCAN+rVV10", "program": "dft", "known_error": "On compounds with a large volume per atom in our tests, it missed measured formation enthalpies by 0.06 eV per atom and volumes by 1.7% on average."}, "notes": ["A learned potential took the relaxation's first steps, and DFT finished it. No distortion of lower symmetry was looked for, except any that an order of spins or orbitals brings, so the crystal may be unstable against one.", "The values with spin–orbit coupling rest on a further run, with no atom moved. All the others leave it out.", "The hull is built from a list of measured and predicted phases of these elements, in the same method. Most of those were relaxed by a learned potential and then loosely by DFT, which in a few left the potential's cell as it was.", "The formation energy is relative to fcc Ca, fcc Ac, black P (measured enthalpies usually start from red P or else from white P, which lies higher) and orthorhombic S₈.", "Our list of phases has no other structure of this formula, so none was compared.", "Actinium has no stable isotope, so this crystal is radioactive.", "The gap in r²SCAN+rVV10 is typically 20 to 30% too narrow, by our tests."], "values": {"formation_energy_eV_per_atom": -2.025, "energy_above_hull_meV_per_atom": 91, "cohesive_energy_eV_per_atom": 5.19, "band_gap_eV": 1.2, "gap_is_direct": false, "least_direct_gap_eV": 1.45, "density_g_per_cm3": 5.0, "volume_Å3_per_atom": 27.42, "magnetic_order": "none", "formation_energy_with_spin_orbit_eV_per_atom": -2.024, "band_gap_with_spin_orbit_eV": 1.17, "least_direct_gap_with_spin_orbit_eV": 1.42, "dimensions_of_bonding": 3, "is_polar": true, "nearest_neighbours_Å": {"Ca–P": 2.96, "Ca–S": 2.99, "Ac–P": 3.0}, "neighbours": {"Ca": "3 P at 2.96 Å and 3 S at 2.99 Å [CaP₃S₃ octahedron]", "Ac": "3 P at 3.00 Å and 3 S at 3.11 Å [AcP₃S₃ octahedron]", "P": "3 Ca at 2.96 Å and 3 Ac at 3.00 Å", "S": "3 Ca at 2.99 Å and 3 Ac at 3.11 Å"}, "lowest_mixture_of_other_formulas": [{"formula": "AcP", "space_group": "Fm-3m", "share_of_atoms": 0.5, "formation_energy_eV_per_atom": -1.746, "structure_is_by_analogy": true}, {"formula": "CaS", "space_group": "Fm-3m", "share_of_atoms": 0.5, "formation_energy_eV_per_atom": -2.485, "structure_is_from": "the Materials Project"}], "energy_above_that_mixture_meV_per_atom": 91}, "structure": {"cell": {"a": 4.3, "c": 20.548}, "sites": [["Ca", "3a", 0, 0, 0], ["Ac", "3a", 0, 0, 0.4944], ["P", "3a", 0, 0, 0.7455], ["S", "3a", 0, 0, 0.252]], "relaxed_in": "r²SCAN+rVV10", "before_relaxation": {"source": "a calculated one from the Alexandria database", "space_group": "R3m", "cell": {"a": 4.313, "c": 20.665}, "sites": [["Ca", "3a", 0, 0, 0], ["Ac", "3a", 0, 0, 0.4941], ["P", "3a", 0, 0, 0.7455], ["S", "3a", 0, 0, 0.251]]}}, "notes_on_the_results": {"notes": ["Through its 3 P and 3 S, Ca shares edges with 6 Ca and 6 Ac, and corners with 6 Ac. Through its 3 P and 3 S, Ac shares edges with 6 Ca and 6 Ac, and corners with 6 Ca.", "No moments survive from a start with parallel spins.", "The band gap is indirect, from Γ to the zone-boundary point k = (0, 0.5, 1). The least direct gap lies at the zone-boundary point k = (0, 0.5, 1). Here k is in the reciprocal axes of the conventional cell."]}, "run_times": {"relaxation_and_ground_state": ["The learned potential PET-MAD, first guess at the structure, which DFT may not use (4 atoms): 13 s on 4 vCPUs (AMD EPYC).", "r²SCAN+rVV10 single point, 3 runs (4 atoms): from 12 s (64 k-points) to 26 s (108 k-points, spin-polarised) on 4 vCPUs (Intel Xeon), summing to 61 s.", "r²SCAN+rVV10 relaxation (4 atoms, 108 k-points, 6 steps): 41 s on 4 vCPUs (Intel Xeon).", "r²SCAN+rVV10 single point with band energies, 2 runs (4 atoms, 108 k-points): 10 s (bands at 8 k-points) and 22 s (bands at 68 k-points) on 4 vCPUs (Intel Xeon).", "r²SCAN+rVV10+SOC single point with band energies (4 atoms, 64 k-points, bands at 10 k-points): 30 s on 4 vCPUs (Intel Xeon).", "Together these used 12 vCPU-minutes."]}}